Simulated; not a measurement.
{"formula": "Ti2CoGa2", "space_group": "I4_1/amd", "property": "orbital make-up of the electronic states", "method": {"name": "r²SCAN, with Löwdin's projections of the states", "program": "our DFT code", "known_error": "In our tests on 61 crystals, our DFT code and VASP agreed within 0.05 eV on a centre and 1 point on a share nine times in ten, but another choice of orbitals often changes a share by 10 to 60% of itself, and typically moves a centre by 0.1 eV, or by 0.3 for an early metal's d and 0.7 for a metal's p."}, "notes": ["Our DFT code projects the states on free atoms' orbitals, made orthogonal by Löwdin's method, and our own script averages over energy, so counts and shares are approximate.", "A shell's centre is the mean energy of the middle 80% of its filled states, over all its element's atoms, and its marks are the means around their 10% and 90% points. Its count includes its share of the bonds, so a formally empty shell has one too.", "Energies are from the Fermi level, and states are counted down to −12 eV, or −17 for Ti 3d, Ga 4s and Ga 4p. A shell may have gaps between its marks, so its centre is a mean and needn't be a level. Weight in a distant band can pull a mark far out, and the centre too.", "Densities of states are of both spins, and are converged to about 5%, except beside narrow peaks and in dips. Those at the Fermi level are averaged over about 0.1 eV, so beside a steep edge they take in its tail.", "The rest of the states lies in shells that aren't named, such as most elements' outer s, or in no orbital, as between the atoms. Most metals' empty p shells aren't projected on, so their neighbours' counts and shares take in part of that weight.", "The remaining notes are on the crystal's structure and ground state.", "r²SCAN puts the magnetic metals Cr, Fe and Co too low in energy beside many of their compounds, so one that has been made can seem unstable, most of all where that element is among its competing phases."], "caution": "The crystal's structure or ground state is in some doubt; see the notes after the results.", "structure": {"origin_choice": 2, "cell": {"a": 4.09, "c": 18.023}, "sites": [["Ti", "8e", 0, 0.25, 0.0537], ["Co", "4a", 0, 0.75, 0.125], ["Ga", "8e", 0, 0.25, 0.2021]], "relaxed_in": "r²SCAN", "starting_structure": "a calculated one from the Alexandria database"}, "values": {"filled_shells": {"Ti 3d": {"electrons_per_atom": 2.9, "centre_eV": -2.09, "lower_mark_eV": -4.9, "upper_mark_eV": -0.5}, "Co 3d": {"electrons_per_atom": 7.9, "centre_eV": -2.29, "lower_mark_eV": -3.4, "upper_mark_eV": -1.3}, "Ga 4s": {"electrons_per_atom": 1.1, "centre_eV": -7.29, "lower_mark_eV": -9.4, "upper_mark_eV": -3.5}, "Ga 4p": {"electrons_per_atom": 2.5, "centre_eV": -3.24, "lower_mark_eV": -6.9, "upper_mark_eV": -1.2}}, "states_at_the_fermi_level_per_eV_per_atom": 0.48, "mean_states_per_eV_per_atom_in_ranges_from_the_fermi_level": {"−1.5 to 0 eV": 0.63, "−0.3 to 0 eV": 0.56, "0 to 0.3 eV": 0.77, "0 to 1.5 eV": 0.94}, "shares_at_the_fermi_level_percent": {"Ti 3d": 68, "Co 3d": 19, "Ga 4p": 8, "Ga 4s": 1, "the rest": 4}, "states_at_the_fermi_level_per_eV_per_atom_of_its_element": {"Ti 3d": 0.82, "Co 3d": 0.45, "Ga 4s": 0.007, "Ga 4p": 0.1}}, "ground_state": {"method": "r²SCAN", "program": "our DFT code", "energy_above_hull_meV_per_atom": 65, "magnetic_order": "ferromagnetic"}, "notes_on_the_results": {"notes": ["Within 1.5 eV of the Fermi level the density of states, per eV and atom and averaged over about 0.1 eV, is highest (1.39) at −1.20 eV. Within 1.5 eV of the Fermi level it is lowest (0.047) at −0.60 eV.", "The remaining notes are on the crystal's structure and ground state.", "DFT often gives a metal weak moments that the real one lacks, so this one's may not be real."]}, "run_times": {"this_property": ["Our DFT code, r²SCAN single point with density of states (10 atoms, 9×9×9 k-mesh, 17×17×17 k-mesh for the density of states, spin-polarised): 76 s on 16 vCPUs (AMD EPYC)."]}}